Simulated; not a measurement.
{"formula": "Bi3SeS3", "space_group": "P2_1/m", "property": "Seebeck coefficient against doping and temperature", "of": {"carriers": "electrons"}, "method": {"name": "Boltzmann equation at a constant relaxation time, on r²SCAN's bands with spin–orbit coupling and without rVV10", "program": "The DFT code and BoltzTraP2 26.3.1", "known_error": "In our tests on six undoped semimetals at 300 K, it had the wrong sign in four, and missed the measured coefficients by 9 to 177 μV/K. In later tests with the DFT code on ScAs and WSi₂, whose bands overlap by over 1 eV, it had the right signs, and missed their small coefficients by up to 7 μV/K. Our only test on a doped crystal whose bands overlap by over 0.1 eV in r²SCAN was Cu₃SbSe₄, which is really a semiconductor, and there it missed measured coefficients by up to 340 μV/K. Our checks add no k-points between the lines that a note describes, so a value can occasionally be off by several times what they show, above all where many bands cross near an edge, as in a supercell."}, "notes": ["Each mass is that of one parabolic band with as many electrons and the same conductivity or Seebeck coefficient. Those are of the electrons alone, and count the undoped crystal's own among them.", "The values without an axis are for grains of all orientations side by side. In so low a symmetry the axes are the conductivity's principal ones, which are found anew at each doping and temperature.", "While one sign of carrier conducts, the coefficient depends on how the relaxation time changes with energy, and not on its length. The second set of values has scattering in proportion to the density of states, which in doped crystals missed measurements by more, nearly always falling short, and sometimes had the wrong sign. Among undoped semimetals it had the measured sign in CoSi, NbP, NbAs, TaAs and ScAs, but on r²SCAN's bands not in Fe₂VAl.", "Doping only moves the Fermi level in the static crystal's bands, which is crude at 10²¹ per cm³. Phonon drag and polarons are left out, and whether the crystal can be so doped or so heated isn't calculated."], "caution": "Some of these results are doubtful; see the notes after them.", "structure": {"cell": {"a": 8.922, "b": 3.893, "c": 11.351, "beta": 89.04}, "sites": [["Bi", "2e", 0.114, 0.25, 0.1417], ["Bi", "2e", 0.6402, 0.25, 0.1425], ["Bi", "2e", 0.6557, 0.25, 0.6092], ["Se", "2e", 0.6222, 0.25, 0.8742], ["S", "2e", 0.1235, 0.25, 0.8714], ["S", "2e", 0.1296, 0.25, 0.3771], ["S", "2e", 0.5877, 0.25, 0.3742]], "relaxed_in": "r²SCAN+rVV10", "starting_structure": "a calculated one from the Alexandria database"}, "values": {"net_doping_per_cm3": [1e+18, 1e+19, 1e+20, 1e+21], "seebeck_coefficient_microvolt_per_K": {"300 K": [-2, -2, -2, 2], "600 K": [-7, -6, -6, -1], "900 K": [-12, -12, -11, -6]}, "seebeck_coefficient_with_scattering_by_density_of_states_microvolt_per_K": {"300 K": [1, 1, 1, 5], "600 K": [6, 6, 6, 9], "900 K": [11, 11, 11, 11]}, "seebeck_coefficient_by_axis_microvolt_per_K": {"best conducting": {"300 K": [0, 0, 0, 2], "600 K": [-3, -3, -2, 1], "900 K": [-8, -7, -7, -3]}, "second": {"300 K": [-3, -3, -3, 1], "600 K": [-7, -7, -6, 0], "900 K": [-12, -12, -11, -4]}, "third": {"300 K": [null, null, null, null], "600 K": [null, null, null, null], "900 K": [null, null, null, null]}}, "conductivity_over_relaxation_time_1e18_per_ohm_m_s": {"300 K": [220, 220, 220, 220], "600 K": [210, 210, 210, 220], "900 K": [210, 210, 210, 210]}, "conductivity_over_relaxation_time_by_axis_1e18_per_ohm_m_s": {"best conducting": {"300 K": [370, 370, 370, 360], "600 K": [370, 370, 370, 370], "900 K": [360, 360, 360, 360]}, "second": {"300 K": [230, 230, 230, 230], "600 K": [230, 230, 230, 230], "900 K": [220, 220, 220, 230]}, "third": {"300 K": [null, null, null, null], "600 K": [null, null, null, null], "900 K": [null, null, null, null]}}, "undoped_seebeck_coefficient_microvolt_per_K": {"300 K": -2, "600 K": -7, "900 K": -12}, "undoped_seebeck_coefficient_with_scattering_by_density_of_states_microvolt_per_K": {"300 K": 1, "600 K": 6, "900 K": 11}, "undoped_seebeck_coefficient_by_axis_microvolt_per_K": {"best conducting": {"300 K": 0, "600 K": -3, "900 K": -8}, "second": {"300 K": -3, "600 K": -7, "900 K": -12}, "third": {"300 K": null, "600 K": null, "900 K": null}}, "undoped_conductivity_over_relaxation_time_1e18_per_ohm_m_s": {"300 K": 220, "600 K": 210, "900 K": 210}, "undoped_conductivity_over_relaxation_time_by_axis_1e18_per_ohm_m_s": {"best conducting": {"300 K": 370, "600 K": 370, "900 K": 360}, "second": {"300 K": 230, "600 K": 230, "900 K": 220}, "third": {"300 K": null, "600 K": null, "900 K": null}}, "undoped_carriers_of_each_sign_per_cm3": {"300 K": 1.7e+21, "600 K": 1.7e+21, "900 K": 1.8e+21}, "fermi_level_above_the_conduction_band_bottom_eV": {"300 K": [1.09, 1.09, 1.1, 1.18], "600 K": [1.09, 1.09, 1.1, 1.18], "900 K": [1.09, 1.09, 1.1, 1.18]}, "conductivity_mass_in_electron_masses": {"300 K": [0.44, 0.44, 0.44, 0.5], "600 K": [0.45, 0.45, 0.46, 0.51], "900 K": [0.47, 0.47, 0.47, 0.52]}, "seebeck_mass_in_electron_masses": {"300 K": [0.41, 0.41, 0.41, 0.52], "600 K": [0.48, 0.48, 0.48, 0.6], "900 K": [0.52, 0.52, 0.53, 0.61]}, "highest_power_factor_over_relaxation_time_1e10_W_per_m_K2_s": {"300 K": null, "600 K": null, "900 K": 3.1}, "doping_at_that_power_factor_per_cm3": {"300 K": null, "600 K": null, "900 K": 1e+17}, "seebeck_coefficient_at_that_power_factor_microvolt_per_K": {"300 K": null, "600 K": null, "900 K": -12}, "overlap_of_these_bands_eV": 1.89}, "ground_state": {"method": "r²SCAN+rVV10", "program": "dft", "energy_above_hull_meV_per_atom": 123, "magnetic_order": "none"}, "notes_on_the_results": {"notes": ["The undoped crystal's own electrons and holes change the coefficient by 10 μV/K or more up to 10²¹ per cm³ at 300 K, up to 10²¹ at 600 K and up to 10²¹ at 900 K, and the second set's often at heavier doping and lower temperature too. Those values, of which some even have their sign reversed, hang on the overlap, and on giving electrons and holes the same relaxation time. r²SCAN can close a real gap. HSE06 gives these bands no gap.", "The bands have an overlap of 1.89 eV, against an overlap of 1.95 eV without spin–orbit coupling. A narrow gap or an overlap can change much with the method, and these results with it.", "Within 0.3 eV of their bottom, the conduction bands have minima at the zone-boundary point k = (0, 0.5, 0.5) (one valley) and at the zone-boundary point k = (0, 0.5, 0) (one valley, 0.05 eV higher). Here k is in the reciprocal axes of the conventional cell. Valleys with a barrier of under 15 meV between them count as one. Where two bands cross, the interpolation can make the crossing look like a valley.", "The sums count the calculated bands' states within 1.2 eV of the band edges, with BoltzTraP2's limit on the Fermi function's argument (fd._FD_XMAX) set to 60. For the second set, our script finds the mean squared velocity at each energy in bins of 0.005 meV, on up to eight randomly shifted k-meshes.", "BoltzTraP2 interpolated the bands from 1,664 k-points that symmetry leaves distinct, and misses further points in and around the overlap by about 4 meV. The crystal's lattice planes lie up to 11.3 Å apart, so each k-point near a band edge was put on a line of 12 across the zone, at right angles to those planes. As a check, the sums were repeated with lines of half as many, and with a Fourier series that is smoother from one line to the next, and on a coarser mesh of the interpolated bands, each time with other random shifts. That changes the given tables of Seebeck coefficients and conductivities by 5% or less, with a coefficient's size taken as at least 86 μV/K and at most 500. Any that it changes by over 5%, or doesn't give, is null, as is an axis's coefficient wherever its conductivity is. So is any mass or power factor that rests on one, or itself changes by over 10%, or whose best doping isn't settled.", "If the real crystal has a gap, even HSE06 may leave it too narrow or closed, since the structure was relaxed without one, which can move the bonds that set it.", "The undoped values hang on the overlap, and the coefficient above all on the assumption that electrons and holes have the same relaxation time. At 300, 600 and 900 K the two sets disagree even in its sign, so the bands alone don't settle it.", "The highest power factor is sought among the dopings of 10¹⁷ to 10²¹ per cm³ that give the coefficient the carriers' own sign, and leave the Fermi level within 0.5 eV of the overlap. At 900 K it is still rising at one of those limits. At 900 K its coefficient is under 100 μV/K in size, so the carriers' own conduction of heat would leave a poor thermoelectric.", "The remaining notes are on the crystal's structure and ground state.", "Started from a learned potential's guess instead, DFT relaxes the crystal into another form, with space group P2_1/m and 26.60 Å³ per atom, which is 33 meV per atom lower, and which the energy above the hull doesn't count.", "Spin–orbit coupling takes the ground state's density of states at the Fermi level from 0.27 to 0.33 per eV per atom."]}, "run_times": {"this_property": ["r²SCAN single point (14 atoms, 24 k-points): 12 s on 4 vCPUs (AMD EPYC).", "r²SCAN single point (14 atoms, 216 k-points): 14 s on 16 vCPUs (AMD EPYC).", "r²SCAN single point with band energies (14 atoms, 120 k-points, bands at 180 k-points): 22 s on 16 vCPUs (AMD EPYC).", "r²SCAN+SOC single point with band energies, 7 runs (14 atoms, 144 k-points): from 54 s (bands at 39 k-points) to 2.2 min (bands at 129 k-points) on 16 vCPUs (AMD EPYC), summing to 12 min.", "r²SCAN+SOC single point with band energies, 4 runs (14 atoms, 144 k-points): from 4.9 min (bands at 218 k-points) to 9.2 min (bands at 219 k-points) on 16 vCPUs (Intel Xeon), summing to 24 min.", "BoltzTraP2, band interpolation and Boltzmann transport, 4 runs (14 atoms, 16 bands): from 42 s to 1.9 min (both of those: 1,664 irreducible k-points) on 4 vCPUs (AMD EPYC), summing to 5.6 min.", "BoltzTraP2, band interpolation and search for valleys (14 atoms, 16 bands, 796 irreducible k-points): 17 s on 4 vCPUs (AMD EPYC).", "Together these used 10 vCPU-hours."]}}